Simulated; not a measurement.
{"formula": "EuCo9Si2", "space_group": "I4_1/amd", "property": "electric field gradients and quadrupole couplings", "method": {"name": "r²SCAN", "program": "dft", "known_error": "In our tests on 74 crystals, none a known magnet or with a U, 83 quadrupole couplings lay typically 10% from the measured ones, but small ones can be far off, and in four salts with nearly degenerate d orbitals Fe's Mössbauer splittings were mostly 1.6 to 3 times too large."}, "notes": ["The gradients are for atoms at rest. Vzz is the tensor's principal value of largest size. A coupling is the size of eQVzz/h, for the isotope's tabulated quadrupole moment Q (Stone, IAEA, INDC(NDS)-0833, 2021). A site's number counts its element's sites in the structure's order.", "Spin–orbit coupling is left out, which can move the gradients at and beside Eu. In our tests it moved some heavy elements' by next to nothing, and Bi's in Bi₂Se₃ by over half.", "We haven't compared a gradient at Eu with measurement, so the known error doesn't cover it.", "The gradients are those of the magnetic state, whose order, uneven filling of the orbitals or slight distortion can give a site a gradient or an asymmetry that the structure's symmetry forbids. Where it makes a site's atoms differ, the largest is given. An NQR line leaves out the hyperfine field of that order, which would split it.", "The remaining notes are on the crystal's structure and ground state.", "r²SCAN puts Eu's filled 4f levels too high, which narrows the gap of a compound of divalent Eu or closes it, and its volume can be 5% too small. It also binds trivalent Eu too weakly, by about 0.6 eV for each Eu atom beyond its usual error, in our test against measurement. r²SCAN puts the magnetic metals Cr, Fe and Co too low in energy beside many of their compounds, so one that has been made can seem unstable, most of all where that element is among its competing phases.", "r²SCAN can give a metal moments that are too large, or that the real one lacks, and can choose the wrong order."], "caution": "Some of these results are doubtful; see the notes after them.", "structure": {"origin_choice": 2, "cell": {"a": 9.569, "c": 6.486}, "sites": [["Eu", "4a", 0, 0.75, 0.125], ["Co", "4b", 0, 0.25, 0.375], ["Co", "32i", 0.1227, 0.0421, 0.1921], ["Si", "8d", 0, 0, 0.5]], "relaxed_in": "r²SCAN", "starting_structure": "a calculated one from the Materials Project"}, "values": {"sites": {"Eu": {"Vzz_1e21_V_per_m2": 1.49, "asymmetry": 0.0, "isotope": "151Eu", "quadrupole_coupling_size_MHz": 32.5, "highest_NQR_line_MHz": 9.76}, "Co1": {"Vzz_1e21_V_per_m2": 7.02, "asymmetry": 0.0, "Vzz_axis": "along c", "isotope": "59Co", "quadrupole_coupling_size_MHz": 71.3, "highest_NQR_line_MHz": 15.3}, "Co2": {"Vzz_1e21_V_per_m2": -3.09, "asymmetry": 0.92, "Vzz_axis": "at 20° to its shortest bond (to Si)", "isotope": "59Co", "quadrupole_coupling_size_MHz": 31.3, "highest_NQR_line_MHz": 6.1}, "Si": {"Vzz_1e21_V_per_m2": 2.29, "asymmetry": 0.42}}}, "ground_state": {"method": "r²SCAN", "program": "dft", "energy_above_hull_meV_per_atom": 95, "magnetic_order": "ferrimagnetic"}, "notes_on_the_results": {"notes": ["By Löwdin's projections, Co1's d orbitals hold 7.80 electrons, and dxy + dx²−y² − (dxz + dyz)/2 − dz² is +0.16, with z along the axis of Vzz; Co2's d orbitals hold 7.83 electrons, and dxy + dx²−y² − (dxz + dyz)/2 − dz² is −0.01, with z along the axis of Vzz. These counts move charge from anions to cations, so they compare only between sites with like neighbours, and to about 0.03 electron. A positive imbalance makes Vzz more positive, but uneven p orbitals, which aren't counted, often outweigh it.", "At Eu and Si, a coarser mesh of k-points may change the gradient by up to a quarter, or by 0.04 × 10²¹ V/m² where it is small.", "Where the asymmetry is near 1, Vzz's sign and axis say little."]}, "run_times": {"this_property": ["r²SCAN single point with electric field gradients, 2 runs (24 atoms, spin-polarised): 1.9 min (320 k-points) and 4.0 min (640 k-points) on 16 vCPUs.", "r²SCAN single point (24 atoms, 320 k-points, spin-polarised): 1.7 min on 16 vCPUs (AMD EPYC).", "Together these used 2.0 vCPU-hours."]}}